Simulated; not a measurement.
{"title": "Surface group's replacement, on hydroxylated β-Ga₂O₃(010), with 5.8 terminal OH and 5.8 bridging OH per nm²: H₂O₂ replaces a surface OH with OOH, releasing H₂O", "sort": "surface group's replacement", "process": "Steps of this sort occur in a surface's treatment before or during atomic layer deposition. These molecules and this surface are one of many combinations that were calculated for comparison, and need not be a working process.", "equation": "OH* + H₂O₂ → OOH* + H₂O", "notation": "A star marks what is bound to the surface.", "surface": "hydroxylated β-Ga₂O₃(010), with 5.8 terminal OH and 5.8 bridging OH per nm²", "molecules": ["H₂O₂, hydrogen peroxide", "H₂O, water"], "series": [{"series": "on several surfaces: H₂O₂ replaces a surface OH with OOH, releasing H₂O", "what_changes": "the surface", "here": "hydroxylated β-Ga₂O₃(010), with 5.8 terminal OH and 5.8 bridging OH per nm²"}, {"series": "on hydroxylated β-Ga₂O₃(010), with 5.8 terminal OH and 5.8 bridging OH per nm²: HY replaces a surface OH with Y, releasing H₂O", "what_changes": "the molecule HY", "here": "H₂O₂"}], "method": {"slab": "The slab was cut from the bulk crystal, with 6 planes, of which the lowest 2 are held. Water was split on it, at places that were sought with the learned potential PET-MAD and ranked in r²SCAN+rVV10. Its back has the same ending, which is held too. The cell has r²SCAN+rVV10's own lattice constants. For this record DFT relaxed all but the 64 held atoms of the slab's 168 (Ga₄₈H₃₂O₈₈), in a periodic cell of 11.59 by 12.21 Å at 104° (1.37 nm²) that is 25 Å high.", "dft": "Plane-wave PAW DFT in our DFT code, with a cutoff of 540 eV (around which the plane waves fade out), the Γ point alone, Gaussian smearing of 0.01 eV and a dipole correction. Each gas is one molecule in a box, at the same cutoff. Structures were converged on r²SCAN+rVV10's own forces, to 0.03 eV/Å unless a doubt says otherwise, by our optimiser, in which a learned potential only chooses the next point. Each energy is then a single point with a search for lower electronic states, magnetic ones included. The values in HSE06-D3(BJ), rev-vdW-DF2, RPBE and ωB97M-V are such single points on r²SCAN+rVV10's structures, and not those methods' own minima or saddles. RPBE has no dispersion term, so can put a state that dispersion binds, as it does a large adsorbed molecule, far too high.", "search": "Paths were searched with the potential PET-MAD (PET-MAD-S 1.6, learned from r²SCAN without spin), with D3(BJ) added. From 8 choices of reacting atoms it relaxed 224 poses with the bonds half made, tried to climb from 32 of them to saddles, and drove the bonds from 20 other starts, and found 35 paths, repeats included. The choices were of these sorts: in place of an OH bonded to one Ga, with the molecule's hydrogen going straight to the OH; in place of an OH bonded to one Ga, with the molecule's proton passed on by an OH bonded to one Ga; at a Ga atom bonded to five O, beside an OH bonded to one Ga, with the molecule's hydrogen going straight to the OH; in place of an OH bonded to one Ga, with the molecule's proton passed on by an OH bonded to two Ga. A second learned potential made 159 further searches for saddles and relaxed 200 poses of the adsorbed gas. The path that is given began as the second potential's proposal. 5 of the lowest paths were then tried in DFT. The record gives one that runs downhill from the gas if there is one, and otherwise the lowest, preferring those without side reactions. Each saddle has a negative curvature in DFT, and was followed down on both sides. A lower path, or another reaction altogether, may exist. Any barrier between the gas and the path's start wasn't searched for in DFT.", "zero_point_terms": "They are harmonic, from the vibrations of 12 atoms at and around the reacting bonds, with all the others held. Each is for r²SCAN+rVV10's own states, and needn't suit a method whose value is between others.", "warnings": "The optimiser's points go through the program's interface for dynamics, which can warn of a trajectory's energy whenever the search jumps to an unrelated structure. A real change of electronic state at a given structure shows against its single point, and is then listed as a doubt."}, "known_errors": ["This sort of step hasn't been checked against measurements. Where 17 of our saddles' energies from the gas were set against experiments, mostly for small molecules on silicon and metals, r²SCAN+rVV10 was off by 0.38 eV on average (70% of their mean size), and too low in 16. On the same structures the error was 0.30 eV (55%) in rev-vdW-DF2, 0.28 eV (51%) in RPBE.", "In 97 random steps of this kind, searched with one potential, a second search with twice the tries found a path more than 0.1 eV lower, or one with no barrier, in 16, where barriers averaged 0.9 eV. Three slower ones hadn't ended, and neither search can find a mechanism that wasn't among its routes.", "On our structures, mostly of non-metals, VASP's single points repeated 133 of r²SCAN+rVV10's barriers to 0.008 eV on average (1% of their mean size), and 159 reaction energies to 0.012 eV (1%). A finer k-mesh moved such values by under 0.01 eV on average (under 1%), and by 0.17 eV at most.", "Energies are electronic ones, extrapolated to no smearing, with no zero-point, thermal or entropy terms and no spin–orbit coupling. They hold for this slab and coverage, and the slab's size wasn't varied for this case."], "doubts": ["Some of these results are doubtful; see the notes after them."], "reacting_bonds": {"site_and_mechanism": "in place of an OH bonded to one Ga, with the molecule's hydrogen going straight to the OH", "bonds_to_form": ["H171–O155", "Ga127–O169"], "bonds_to_break": ["O169–H171"], "bonds_free_to_break_or_stay": ["Ga127–O155"]}, "outcome": "One saddle was found on the path. The path's largest rise is from the adsorbed complex to the products apart.", "values": [{"quantity": "barrier", "definition": "The energy of the saddle less that of the adsorbed complex. The path itself starts 0.14 eV above the latter, and no barrier between those two was calculated. In RPBE, another of the path's saddles or minima gives a larger value, which is the one given.", "eV": {"r²SCAN+rVV10": 0.54, "HSE06-D3(BJ)": 0.51, "rev-vdW-DF2": 0.47, "RPBE": 0.41, "ωB97M-V": 0.61}, "agreement": "The slab's 4 methods with dispersion span 0.14 eV, or 26% of r²SCAN+rVV10's value.", "zero_point_term_to_add_eV": {"r²SCAN+rVV10": -0.11}}, {"quantity": "saddle's energy from the gas", "definition": "The energy of the saddle less that of the reactants apart. It's negative where the saddle lies below the gas's level.", "eV": {"r²SCAN+rVV10": -0.69, "HSE06-D3(BJ)": -0.47, "rev-vdW-DF2": -0.53, "RPBE": 0.09, "ωB97M-V": -0.5}, "agreement": "The slab's 4 methods with dispersion agree on the sign, and span 0.22 eV, or 32% of r²SCAN+rVV10's value. RPBE, without dispersion, has the opposite sign to r²SCAN+rVV10.", "zero_point_term_to_add_eV": {"r²SCAN+rVV10": -0.02}}, {"quantity": "reverse barrier", "definition": "The energy of the saddle less that of the path's end.", "eV": {"r²SCAN+rVV10": 0.27, "HSE06-D3(BJ)": 0.26, "rev-vdW-DF2": 0.25, "RPBE": 0.17, "ωB97M-V": 0.32}, "agreement": "The slab's 4 methods with dispersion span 0.07 eV, or 26% of r²SCAN+rVV10's value.", "zero_point_term_to_add_eV": {"r²SCAN+rVV10": -0.12}}, {"quantity": "largest rise", "definition": "Each method's own largest rise from one state to a later one, between the reactants and the products, among the states that it calculated. In r²SCAN+rVV10 it's from the adsorbed complex to the products apart.", "eV": {"r²SCAN+rVV10": 1.58, "HSE06-D3(BJ)": 1.4, "rev-vdW-DF2": 1.37, "RPBE": 0.8, "ωB97M-V": 1.51}, "agreement": "The slab's 4 methods with dispersion span 0.21 eV, or 13% of r²SCAN+rVV10's value.", "zero_point_term_to_add_eV": {"r²SCAN+rVV10": -0.12}}, {"quantity": "adsorption energy", "definition": "The energy of the adsorbed complex less that of the reactants apart. It's negative where the gas binds, before it reacts. Places near the reacting sites were searched, and DFT also began from the lowest pose of a separate search over the whole face.", "eV": {"r²SCAN+rVV10": -1.23, "HSE06-D3(BJ)": -0.98, "rev-vdW-DF2": -1.0, "RPBE": -0.2, "ωB97M-V": -1.11}, "agreement": "The slab's 4 methods with dispersion agree on the sign, and span 0.25 eV, or 20% of r²SCAN+rVV10's value. RPBE, without dispersion, has the same sign as r²SCAN+rVV10.", "zero_point_term_to_add_eV": {"r²SCAN+rVV10": 0.09}}, {"quantity": "reaction energy", "definition": "The energy of the products apart less that of the reactants apart. It's negative where the step releases energy. The surface after was relaxed from this path's end, and may not be in its lowest form.", "eV": {"r²SCAN+rVV10": 0.35, "HSE06-D3(BJ)": 0.43, "rev-vdW-DF2": 0.36, "RPBE": 0.49, "ωB97M-V": 0.4}, "agreement": "The slab's 4 methods with dispersion agree on the sign, and span 0.08 eV, or 23% of r²SCAN+rVV10's value. RPBE, without dispersion, has the same sign as r²SCAN+rVV10.", "zero_point_term_to_add_eV": {"r²SCAN+rVV10": -0.04}}, {"quantity": "reaction energy to the lowest product found", "definition": "The same equation's energy, to the lowest product of a separate search over sites and conformers, which a learned potential proposed and DFT relaxed. No path to that product was calculated. This case's series take this value. Its route or site, before it relaxed: in place of an OH bonded to one Ga, with the molecule's proton passed on by an OH bonded to two Ga. In it Ga127 is bonded to O107, O169, O129, O135 and O112; O135 is bonded to H171, Ga109 and Ga127; O169 is bonded to O170 and Ga127; H171 is bonded to O135.", "eV": {"r²SCAN+rVV10": -0.2, "HSE06-D3(BJ)": -0.1, "rev-vdW-DF2": -0.14, "RPBE": 0.0, "ωB97M-V": -0.19}, "agreement": "The slab's 4 methods with dispersion agree on the sign, and span 0.10 eV, or 50% of r²SCAN+rVV10's value."}, {"quantity": "reaction energy before anything leaves", "definition": "The energy of the path's end less that of the reactants apart.", "eV": {"r²SCAN+rVV10": -0.95, "HSE06-D3(BJ)": -0.73, "rev-vdW-DF2": -0.78, "RPBE": -0.07, "ωB97M-V": -0.82}, "agreement": "The slab's 4 methods with dispersion agree on the sign, and span 0.22 eV, or 23% of r²SCAN+rVV10's value. RPBE, without dispersion, has the same sign as r²SCAN+rVV10.", "zero_point_term_to_add_eV": {"r²SCAN+rVV10": 0.09}}, {"quantity": "desorption energy of what leaves", "definition": "The energy of the products apart less that of the path's end. It includes the surface's relaxation afterwards, and no barrier to it was searched for.", "eV": {"r²SCAN+rVV10": 1.3, "HSE06-D3(BJ)": 1.16, "rev-vdW-DF2": 1.14, "RPBE": 0.56, "ωB97M-V": 1.22}, "agreement": "The slab's 4 methods with dispersion agree on the sign, and span 0.16 eV, or 12% of r²SCAN+rVV10's value. RPBE, without dispersion, has the same sign as r²SCAN+rVV10.", "zero_point_term_to_add_eV": {"r²SCAN+rVV10": -0.13}}], "rate_constants": {"about": "log₁₀ of rates in s⁻¹ over one saddle at one site, by harmonic transition-state theory. Each takes its method's energies, and r²SCAN+rVV10's quantum vibrations of the atoms that the zero-point terms cover, with those under 50 cm⁻¹ raised to that. The spread is that of the methods with dispersion. It isn't the whole error, since tunnelling, other paths, anharmonic motion and the other atoms' entropy are left out. None is given where a barrier is too low for the theory, or from a molecule that the method binds by under 3kT. They haven't been checked against measurements, and aren't rates of growth or etching.", "tables": [{"of": "From the gas over the saddle. It's for a free site and an ideal gas at 1 Torr, and holds while adsorbed molecules mostly desorb again. None is given where they would mostly fill the site. The products lie above this saddle, so the whole step can be far slower.", "rates": [{"celsius": 300, "log10_per_second": {"r²SCAN+rVV10": null, "HSE06-D3(BJ)": 4.9, "rev-vdW-DF2": null, "RPBE": -0.1, "ωB97M-V": null}}, {"celsius": 400, "log10_per_second": {"r²SCAN+rVV10": null, "HSE06-D3(BJ)": 4.3, "rev-vdW-DF2": 4.7, "RPBE": 0.0, "ωB97M-V": 4.5}}]}, {"of": "From the adsorbed complex over the saddle. The molecule can desorb instead, so this doesn't rank gases by how readily they react. In RPBE another saddle or minimum gives a larger rise, so there the step is probably slower. The products lie above this saddle, so the whole step can be far slower.", "rates": [{"celsius": 100, "log10_per_second": {"r²SCAN+rVV10": 6.6, "HSE06-D3(BJ)": 7.1, "rev-vdW-DF2": 7.5, "RPBE": 9.9, "ωB97M-V": 5.7}, "spread_in_decades": 1.8}, {"celsius": 200, "log10_per_second": {"r²SCAN+rVV10": 7.9, "HSE06-D3(BJ)": 8.2, "rev-vdW-DF2": 8.6, "RPBE": null, "ωB97M-V": 7.1}, "spread_in_decades": 1.5}, {"celsius": 300, "log10_per_second": {"r²SCAN+rVV10": 8.7, "HSE06-D3(BJ)": 9.0, "rev-vdW-DF2": 9.3, "RPBE": null, "ωB97M-V": 8.1}, "spread_in_decades": 1.2}, {"celsius": 400, "log10_per_second": {"r²SCAN+rVV10": 9.2, "HSE06-D3(BJ)": 9.5, "rev-vdW-DF2": 9.8, "RPBE": null, "ωB97M-V": 8.7}, "spread_in_decades": 1.1}]}, {"of": "Backwards from the path's end over the saddle. The molecule can desorb instead, so this doesn't rank gases by how readily they react.", "rates": [{"celsius": 100, "log10_per_second": {"r²SCAN+rVV10": 10.7, "HSE06-D3(BJ)": 10.8, "rev-vdW-DF2": 11.0, "RPBE": null, "ωB97M-V": 10.0}, "spread_in_decades": 1.0}, {"celsius": 200, "log10_per_second": {"r²SCAN+rVV10": 11.2, "HSE06-D3(BJ)": 11.2, "rev-vdW-DF2": 11.4, "RPBE": null, "ωB97M-V": 10.6}, "spread_in_decades": 0.8}, {"celsius": 300, "log10_per_second": {"r²SCAN+rVV10": 11.5, "HSE06-D3(BJ)": 11.5, "rev-vdW-DF2": 11.6, "RPBE": null, "ωB97M-V": 11.0}, "spread_in_decades": 0.6}, {"celsius": 400, "log10_per_second": {"r²SCAN+rVV10": 11.7, "HSE06-D3(BJ)": 11.7, "rev-vdW-DF2": 11.8, "RPBE": null, "ωB97M-V": 11.3}, "spread_in_decades": 0.5}]}]}, "states": {"about": "All of these are r²SCAN+rVV10's, unless a key names another method. An atom's number is its place in the cell, and a bonded neighbour is any atom within about 1.3 times the sum of the covalent radii, which at a saddle can be a mere contact. Energies count from the surface before the step, with any arriving gas far away. An imaginary wavenumber is from DFT's curvature along a direction that the optimiser's model gave, so its size is a lower limit. Stiff vibrations are the harmonic ones above 1300 cm⁻¹, of the atoms around the reacting bonds alone. A slab's gap and edges are those of the whole thin slab at its k-points, surface states and underside included, so they aren't the material's own. Where a molecule has no bound empty level, its LUMO is a state of its box. The dipole is the whole cell's, and is positive where its positive end is on top.", "in_order": [{"state": "the surface before the step", "is": "a minimum", "lengths_Å": {"Ga127–O155": 1.86}, "stiff_vibrations_per_cm": [3322, 3830], "bonded_neighbours_Å": {"Ga127": "O155 1.86, O129 1.88, O107 1.88, O135 1.94, O112 2.06", "O155": "H161 0.96, Ga127 1.86"}, "bader_charges_e": {"Ga127": 2.0, "O155": -1.25}, "gap_eV": {"r²SCAN+rVV10": 3.46, "HSE06-D3(BJ)": 4.69}, "band_edges_from_the_vacuum_eV": {"r²SCAN+rVV10": {"highest_filled": -6.92, "lowest_empty": -3.46}, "HSE06-D3(BJ)": {"highest_filled": -7.78, "lowest_empty": -3.09}}, "dipole_e_Å": -0.04}, {"state": "the arriving gas", "is": "a molecule of H₂O₂", "lengths_Å": {"O169–H171": 0.97}, "stiff_vibrations_per_cm": [1332, 1444, 3758, 3761], "bonded_neighbours_Å": {"O169": "H171 0.97, O170 1.45", "H171": "O169 0.97"}, "bader_charges_e": {"O169": -0.57, "H171": 0.57}, "homo_lumo_gap_eV": {"r²SCAN+rVV10": 5.92, "HSE06-D3(BJ)": 7.33}}, {"state": "the adsorbed complex", "is": "a minimum off the path, the lowest that was found with the gas whole, which may lie at another site", "energy_eV": -1.23, "lengths_Å": {"O169–H171": 1.0, "O170–Ga125": 2.24, "H171–O132": 1.72}, "stiff_vibrations_per_cm": [1371, 1491, 3180, 3313, 3378, 3834], "bonded_neighbours_Å": {"Ga125": "O153 1.90, O105 1.92, O132 1.94, O137 1.94, O113 2.06, O170 2.24", "O132": "Ga141 1.84, Ga125 1.94, Ga123 1.98", "O169": "H171 1.00, O170 1.46", "O170": "H172 0.99, O169 1.46, Ga125 2.24", "H171": "O169 1.00"}, "bader_charges_e": {"Ga125": 2.03, "O132": -1.32, "O169": -0.6, "O170": -0.67, "H171": 0.62, "sum over the atoms from the gas": -0.02}, "gap_eV": {"r²SCAN+rVV10": 3.5, "HSE06-D3(BJ)": 4.72}, "dipole_e_Å": -0.14, "other_bonds_since_the_reactants": "Ga125–O170 formed"}, {"state": "the path's start", "is": "a minimum", "energy_eV": -1.09, "lengths_Å": {"H171–O155": 2.28, "Ga127–O169": 2.38, "O169–H171": 0.97, "Ga127–O155": 1.88}, "stiff_vibrations_per_cm": [1335, 1539, 2695, 3287, 3651, 3795], "bonded_neighbours_Å": {"Ga127": "O155 1.88, O129 1.90, O107 1.91, O135 1.95, O112 2.05", "O155": "H161 0.96, Ga127 1.88", "O169": "H171 0.97, O170 1.46", "H171": "O169 0.97"}, "bader_charges_e": {"Ga127": 2.02, "O155": -1.26, "O169": -0.65, "H171": 0.62, "sum over the atoms from the gas": 0.0}, "gap_eV": {"r²SCAN+rVV10": 3.5, "HSE06-D3(BJ)": 4.73}, "dipole_e_Å": -0.05}, {"state": "the saddle", "is": "a saddle", "energy_eV": -0.69, "lengths_Å": {"H171–O155": 1.18, "Ga127–O169": 2.14, "O169–H171": 1.28, "Ga127–O155": 2.02}, "angles_deg": {"O169–H171–O155": 146, "Ga127–O155–H171": 76, "H171–O169–Ga127": 69, "O155–Ga127–O169": 69}, "imaginary_wavenumber_per_cm": 725, "stiff_vibrations_per_cm": [1459, 1559, 1717, 3113, 3306, 3769], "bonded_neighbours_Å": {"Ga127": "O129 1.89, O107 1.92, O135 1.95, O112 1.98, O155 2.02, O169 2.14", "O155": "H161 0.97, H171 1.18, Ga127 2.02", "O169": "O170 1.46, Ga127 2.14", "H171": "O155 1.18"}, "bader_charges_e": {"Ga127": 2.02, "O155": -1.23, "O169": -0.67, "H171": 0.62}, "gap_eV": {"r²SCAN+rVV10": 3.04, "HSE06-D3(BJ)": 4.32}, "dipole_e_Å": -0.16}, {"state": "the path's end", "is": "a minimum", "energy_eV": -0.95, "lengths_Å": {"H171–O155": 0.97, "Ga127–O169": 1.93, "O169–H171": 2.57, "Ga127–O155": 2.13}, "stiff_vibrations_per_cm": [1450, 1640, 3087, 3270, 3336, 3743], "bonded_neighbours_Å": {"Ga127": "O129 1.91, O169 1.93, O135 1.95, O107 1.97, O112 2.00, O155 2.13", "O155": "H171 0.97, H161 1.00, Ga127 2.13", "O169": "O170 1.47, Ga127 1.93", "H171": "O155 0.97"}, "bader_charges_e": {"Ga127": 2.03, "O155": -1.24, "O169": -0.67, "H171": 0.63}, "gap_eV": {"r²SCAN+rVV10": 2.55, "HSE06-D3(BJ)": 3.85}, "dipole_e_Å": -0.07}, {"state": "the surface after the step", "is": "a minimum", "lengths_Å": {"Ga127–O169": 1.9}, "stiff_vibrations_per_cm": [1448, 3271, 3318], "bonded_neighbours_Å": {"Ga127": "O129 1.89, O169 1.90, O112 1.92, O135 1.94, O107 1.96", "O169": "O170 1.47, Ga127 1.90"}, "bader_charges_e": {"Ga127": 1.98, "O169": -0.64}, "gap_eV": {"r²SCAN+rVV10": 2.62, "HSE06-D3(BJ)": 3.92}, "band_edges_from_the_vacuum_eV": {"r²SCAN+rVV10": {"highest_filled": -6.33, "lowest_empty": -3.71}, "HSE06-D3(BJ)": {"highest_filled": -7.28, "lowest_empty": -3.36}}, "dipole_e_Å": -0.23}, {"state": "the leaving gas", "is": "a molecule of H₂O", "lengths_Å": {"H171–O155": 0.96}, "stiff_vibrations_per_cm": [1642, 3811, 3913], "bonded_neighbours_Å": {"O155": "H171 0.96, H161 0.96", "H171": "O155 0.96"}, "bader_charges_e": {"O155": -1.14, "H171": 0.57}, "homo_lumo_gap_eV": {"r²SCAN+rVV10": 7.22, "HSE06-D3(BJ)": 7.97}}]}, "structures": {"about": "Positions in Å of the reacting groups and the atoms that hold them, with the vacuum along +z. The slab is periodic in its plane, so two bonded atoms may be printed a cell apart. The minima and saddles are r²SCAN+rVV10's.", "the path's start": "O107 4.41 7.84 14.06; O112 7.03 7.95 14.14; Ga127 5.57 7.85 15.58; O129 5.85 9.72 15.57; O135 5.90 5.92 15.65; O155 4.42 7.59 17.04; H161 3.85 8.35 17.20; O169 7.16 8.08 17.34; O170 8.08 7.05 17.80; H171 6.45 8.01 18.00; H172 9.00 7.49 17.64", "the saddle": "O107 4.45 7.83 14.12; O112 7.06 7.95 14.10; Ga127 5.72 7.86 15.56; O129 5.85 9.75 15.52; O135 5.84 5.92 15.66; O155 4.74 7.76 17.32; H161 4.24 8.55 17.57; O169 7.06 8.10 17.21; O170 7.89 7.01 17.71; H171 5.87 7.92 17.63; H172 8.80 7.42 17.68", "the path's end": "O107 4.47 7.82 14.16; O112 7.06 7.96 14.09; Ga127 5.79 7.88 15.63; O129 5.83 9.78 15.49; O135 5.80 5.92 15.69; O155 4.18 7.96 17.03; H161 3.54 8.65 16.69; O169 7.04 8.18 17.07; O170 7.77 7.04 17.63; H171 4.59 8.31 17.82; H172 8.69 7.41 17.68"}, "notes_on_the_results": {"doubts": ["In the adsorbed complex, from which the barrier counts, the gas is bonded to Ga125 and not to the reacting site. It binds there by 1.23 eV in r²SCAN+rVV10, so much of that value may be its release, and not the reaction's own barrier.", "This path's product lies 0.5 eV above the lowest that was found in r²SCAN+rVV10, so the rise to it is this path's alone, and the step's may be far lower."]}, "run_times": ["search for the step's paths with the learned potential PET-MAD and D3(BJ) (172 atoms): 4,676 s on 16 vCPUs (Intel Xeon).", "first guesses at the step's saddles with the learned potential PET-MAD and D3(BJ) (172 atoms): 517 s on 16 vCPUs (AMD EPYC).", "searches for saddles and their ends with a learned potential, and not DFT, 3 runs (172 atoms): 22 to 361 s each on one shared H100.", "turning groups about their bonds, with no energies: 3 s on 4 vCPUs (AMD EPYC).", "relaxations with a learned potential, and not DFT, 2 runs (169 to 172 atoms): 47 to 48 s each on one shared H100.", "checks of the proposed structures with the learned potential PET-MAD and D3(BJ), 2 runs (172 atoms): 42 to 282 s each on 8 vCPUs (AMD EPYC, Intel Xeon).", "r²SCAN+rVV10 relaxation in our DFT code, with the learned potential PET-MAD choosing the steps, 12 runs (168 to 172 atoms): 50 to 282 s each on 16 vCPUs (AMD EPYC, AMD EPYC 9755, Intel Xeon).", "r²SCAN+rVV10 single point in our DFT code, with a search for lower electronic states, 15 runs (168 to 172 atoms): 62 to 251 s each on 16 vCPUs (AMD EPYC, AMD EPYC 9755, Intel Xeon, Intel Xeon 6975P-C, Intel Xeon Platinum 8375C).", "r²SCAN+rVV10 relaxation of a molecule in our DFT code, with the learned potential PET-MAD choosing the steps, 2 runs (3 to 4 atoms): 18 to 35 s each on 8 vCPUs (AMD EPYC, Intel Xeon).", "r²SCAN+rVV10 single point of a molecule in our DFT code, with a search for lower electronic states, 2 runs (3 to 4 atoms): 16 to 17 s each on 8 vCPUs (AMD EPYC, AMD EPYC 9755).", "r²SCAN+rVV10 search for saddles and their ends in our DFT code, with the learned potential PET-MAD choosing the steps (172 atoms): 880 s on 16 vCPUs (AMD EPYC).", "search for the lowest product with the learned potential PET-MAD and D3(BJ) (172 atoms): 670 s on 16 vCPUs (AMD EPYC).", "rev-vdW-DF2 single point in our DFT code, with a search for lower electronic states, 2 runs (168 to 169 atoms): 52 to 89 s each on 16 vCPUs (AMD EPYC, AMD EPYC 9755).", "RPBE single point in our DFT code, with a search for lower electronic states, 2 runs (168 to 169 atoms): 41 to 53 s each on 16 vCPUs (AMD EPYC, AMD EPYC 9755).", "HSE06-D3(BJ) single point in our DFT code, with a search for lower electronic states, 2 runs (168 to 169 atoms): 16 to 17 s each on one H100.", "ωB97M-V single point in our DFT code, with a search for lower electronic states, 2 runs (168 to 169 atoms): 31 s each on one H100.", "rev-vdW-DF2 single point of a molecule in our DFT code, with a search for lower electronic states, 2 runs (3 to 4 atoms): 13 to 15 s each on 8 vCPUs (AMD EPYC, AMD EPYC 9755).", "RPBE single point of a molecule in our DFT code, with a search for lower electronic states, 2 runs (3 to 4 atoms): 6 to 8 s each on 8 vCPUs (AMD EPYC, AMD EPYC 9755).", "HSE06-D3(BJ) single point of a molecule in our DFT code, with a search for lower electronic states, 2 runs (3 to 4 atoms): 15 s each on 8 vCPUs (AMD EPYC, AMD EPYC 9755).", "ωB97M-V single point of a molecule in our DFT code, with a search for lower electronic states, 2 runs (3 to 4 atoms): 37 to 48 s each on 8 vCPUs (AMD EPYC, AMD EPYC 9755).", "rev-vdW-DF2 single points on 5 structures in our DFT code, with a search for lower electronic states (172 atoms): 499 s on 16 vCPUs (AMD EPYC 9755).", "RPBE single points on 5 structures in our DFT code, with a search for lower electronic states (172 atoms): 364 s on 16 vCPUs (AMD EPYC 9755).", "HSE06-D3(BJ) single points on 5 structures in our DFT code, with a search for lower electronic states (172 atoms): 2,696 s on 16 vCPUs (AMD EPYC 9755).", "ωB97M-V single points on 5 structures in our DFT code, with a search for lower electronic states (172 atoms): 9,875 s on 16 vCPUs (AMD EPYC 9755).", "r²SCAN+rVV10 force constants by finite differences in our DFT code, 6 runs (168 to 172 atoms): 474 to 1,616 s each on 16 vCPUs (AMD EPYC, AMD EPYC 9755, Intel Xeon).", "r²SCAN+rVV10 force constants by finite differences in our DFT code, 2 runs (3 to 4 atoms): 51 to 62 s each on 8 vCPUs (AMD EPYC, AMD EPYC 9755).", "search for paths from the adsorbed complex with the learned potential PET-MAD and D3(BJ) (172 atoms): 3,598 s on 8 vCPUs (AMD EPYC 9755)."]}